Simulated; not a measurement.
{"formula": "Sc2Au2Zn15", "space_group": "R-3m", "property": "Mössbauer parameters", "of": {"nucleus": "197Au"}, "method": {"name": "r²SCAN", "program": "dft", "known_error": "Those of linear gold(I) were 11 to 38% too small, and those of square-planar gold(III) up to 1.9 mm/s off, most of all where the measured one is near zero."}, "notes": ["Spin–orbit coupling is left out, which can move the gradients at and beside Au. In our tests it moved some heavy elements' by next to nothing, and Bi's in Bi₂Se₃ by over half."], "structure": {"cell": {"a": 8.827, "c": 12.904}, "sites": [["Sc", "6c", 0, 0, 0.3404], ["Au", "6c", 0, 0, 0.1126], ["Zn", "9d", 0.5, 0, 0.5], ["Zn", "18f", 0.3018, 0, 0], ["Zn", "18h", 0.1599, 0.8401, 0.486]], "relaxed_in": "r²SCAN", "starting_structure": "a calculated one from the Alexandria database"}, "values": {"sites": {"Au": {"isomer_shift_mm_per_s": null, "quadrupole_splitting_mm_per_s": 0.29, "Vzz_1e21_V_per_m2": 2.76, "asymmetry": 0, "Vzz_axis": "along c (along its bonds to Au and Sc)"}}}, "ground_state": {"method": "r²SCAN", "program": "dft", "energy_above_hull_meV_per_atom": 11, "magnetic_order": "none"}, "notes_on_the_results": {"notes": ["The parameters are for atoms at rest. Velocities are for the γ ray of 77.3 keV. The splitting has the sign of eQVzz, for the ground level's tabulated quadrupole moment Q of +547 mb (Stone, IAEA, INDC(NDS)-0833, 2021).", "At Au the isomer shift comes out as +2.39 mm/s.", "At Au, a coarser mesh of k-points changes the quadrupole splitting by 0.02 mm/s.", "By Löwdin's projections in the DFT code, Au's d orbitals hold 9.76 electrons, and dxy + dx²−y² − (dxz + dyz)/2 − dz² is 0.00, with z along the axis of Vzz. These counts move charge from anions to cations, so they compare only between sites with like neighbours, and to about 0.03 electron. A positive imbalance makes Vzz more positive, but uneven p orbitals, which aren't counted, often outweigh it.", "The isomer shift is against a source in Pt, from the density at the nucleus by a straight line that is fitted to the measured shifts of 12 sites. It misses those by nearly a fifth of their range, so the shift isn't given as a value."]}, "run_times": {"this_property": ["r²SCAN single point with electric field gradients (19 atoms, 704 k-points): 88 s on 4 vCPUs (Intel Xeon).", "r²SCAN single point with electric field gradients on a coarser k-mesh as a check (19 atoms, 400 k-points): 86 s on 4 vCPUs (Intel Xeon).", "r²SCAN single point (19 atoms, 400 k-points): 30 s on 16 vCPUs (Intel Xeon).", "Together these used 20 vCPU-minutes."]}}